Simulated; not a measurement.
{"formula": "In2O3", "space_group": "Ia-3", "property": "a dopant's or impurity's charge states, levels and formation energy", "of": {"defect": "Sr on In's site", "site": ["In", "8a", 0, 0, 0]}, "series": ["Guests on In's site in In2O3 (Ia-3)", "Sr on In's site in different crystals"], "results": {"r²SCAN": {"method": {"name": "r²SCAN supercell at one k-point, searched from several starting structures in PBEsol, corrected for its size, and set against HSE06's band edges, with the energies of the states that are stable or nearly so from a larger supercell of 160 atoms", "program": "VASP 6.6.1 for the supercells and the alignment of the band edges, and our DFT code for the host's permittivities, gap in HSE06 and competing phases, with our own scripts for the search, the relaxations and the size correction", "known_error": "As it's run here, 23 levels of single acceptors were 0.20 eV from measured ones on average, or 48% of their mean depth, and mostly too deep. It gave no value for 1 more, which may be the harder ones. The tests of the method as it's run here weren't blind: the calculation, and our rules for which values count, were refined after results on those cases had been seen, though nothing was fitted to them. With earlier builds and no larger supercell, a blind test missed our pass mark on 15 acceptors, whose depths were 0.20 eV from measured ones on average (75% of the mean depth), and mostly too large. Localised holes have come out as much as 0.8 eV too deep, which for Zn in Ga₂O₃ was 108% of the measured depth. Formation energies were checked only for 8 interstitial 3d metals in Si, and were 0.43 eV (16%) from measured ones on average, and mostly too low.", "formation_energies": "They are VASP's, all raised by 0.02 eV, which is our DFT code's difference from it on single points at a charge of −1, each with its own elements. That is because VASP's PAW files here are lighter."}, "values": {"host_band_gap_in_HSE06_eV": 2.6, "stable_charges": [1, 0, -1], "further_charges_may_be_stable": true, "transition_levels": [{"charges": "+1/0", "above_valence_band_eV": null, "below_conduction_band_eV": null}, {"charges": "0/-1", "rests_on": "the carrier's orbital in the distorted cell without it, which avoids self-interaction", "below_conduction_band_eV": 1.69, "kind": "hole localised at the defect"}], "formation_energy_with_fermi_level_at_valence_band_top_eV": {"+1": 2.03, "0": 2.7, "-1": 3.62}, "formation_energy_with_fermi_level_in_mid_gap_eV": 2.32, "growth_for_these_energies": {"favours_the_defect": "most", "chemical_potentials_from_elements_at_0_K_eV": {"Sr": -5.3, "In": -2.98}, "in_equilibrium_with": ["O₂ gas at 1000 K and 1 bar", "solid SrIn₂O₄ from the Materials Project"]}, "unpaired_electrons": {"+1": 0, "0": 1, "-1": 0}, "capture_of_a_carrier": {"charge_before": 0, "captures": "electron", "zero_phonon_line_eV": 1.69, "relaxation_energy_eV": 0.88, "mean_phonon_energy_meV": 49, "huang_rhys_factor": 18.0, "classical_barrier_to_nonradiative_capture_eV": 0.19, "emission_peak_if_radiative_eV": 0.81, "emission_width_at_300_K_eV": 0.57}}, "bader_charges": {"method": "Bader's partition of r²SCAN's density in our DFT code, on VASP's structures and spins, in units of e. They are usually much smaller than formal charges.", "by_the_cell's_charge": {"+2": {"guest": 1.59, "atom_that_it_replaces": 1.96, "nearest_neighbours": [{"element": "O", "count": 6, "mean_charge": -1.01, "in_the_perfect_crystal": -1.3}]}, "+1": {"guest": 1.61, "atom_that_it_replaces": 1.96, "nearest_neighbours": [{"element": "O", "count": 6, "mean_charge": -1.23, "in_the_perfect_crystal": -1.3}]}, "−1": {"guest": 1.59, "atom_that_it_replaces": 1.96, "nearest_neighbours": [{"element": "O", "count": 6, "mean_charge": -1.34, "in_the_perfect_crystal": -1.3}]}}}, "second_code": {"method": "Our DFT code repeated the stable states in r²SCAN as single points on VASP's structures and spins, with its own PAW files and its own energies of the elements. It then searched each for a lower electronic state, with the spin free and the atoms held. The structures, the band edges, any change in a larger supercell and any hydrogen-like estimate are taken from the first calculation, so those aren't checked. For a localised carrier only the closed shell at its structure was repeated, since its energy is taken from that.", "levels_above_valence_band": {"(0/−1)": {"dft_eV": 0.9, "difference_as_percent_of_the_gap": -0.7}}, "formation_energy_from_the_elements_in_mid_gap": {"VASP_eV": -0.02, "dft_eV": 0.0}, "search_by_charge": {"+2": "It found no state more than 0.05 eV lower.", "+1": "It found no state more than 0.05 eV lower.", "−1": "It found no state more than 0.05 eV lower."}}}, "HSE06": {"method": {"name": "HSE06 supercell at one k-point, with the atoms relaxed from where r²SCAN left them after a search in PBEsol, and also from where the other hybrid did, and corrected for its size, with r²SCAN's changes of energy in a larger supercell of 160 atoms", "program": "Our DFT code, after the semilocal runs in VASP 6.6.1, with our own scripts for the search, the relaxations and the size correction", "known_error": "As it's run here, 22 levels of single acceptors were 0.12 eV from measured ones on average, or 29% of their mean depth. It gave no value for 2 more, which may be the harder ones. The tests of the method as it's run here weren't blind: the calculation, and our rules for which values count, were refined after results on those cases had been seen, though nothing was fitted to them. It usually binds a localised hole less deeply than the study in r²SCAN does."}, "values": {"host_band_gap_eV": 2.61, "stable_charges": [1, -1], "further_charges_may_be_stable": true, "transition_levels": [{"charges": "+1/-1", "above_valence_band_eV": 0.9, "below_conduction_band_eV": 1.7}]}}, "DD-RSH-CAM": {"method": {"name": "DD-RSH-CAM supercell at one k-point, with the atoms relaxed from where r²SCAN left them after a search in PBEsol, and also from where the other hybrid did, and corrected for its size, with r²SCAN's changes of energy in a larger supercell of 160 atoms", "program": "Our DFT code, after the semilocal runs in VASP 6.6.1, with our own scripts for the search, the relaxations and the size correction", "known_error": "As it's run here, 20 levels of single acceptors were 0.53 eV from measured ones on average, or 122% of their mean depth, and mostly too deep. We count that as a miss. It gave no value for 4 more, which may be the harder ones. The tests of the method as it's run here weren't blind: the calculation, and our rules for which values count, were refined after results on those cases had been seen, though nothing was fitted to them. Localised holes have come out over 1 eV too deep, which for Li in MgO is over 150% of the measured depth."}, "values": {"host_band_gap_eV": 3.68, "stable_charges": [1, -1], "further_charges_may_be_stable": true, "transition_levels": [{"charges": "+1/-1", "above_valence_band_eV": 1.77, "below_conduction_band_eV": 1.91}]}}}, "formation_energy_from_the_elements_in_mid_gap": {"about": "The guest comes from its element at 0 K, and any atom that it replaces returns to its own, so no compound limits their chemical potentials. The Fermi level is in the middle of HSE06's gap, and each method has its own lowest charge there. The elements have r²SCAN's structures and magnetic orders in each method, but for weak moments and moves worth under 0.05 eV, and any change that r²SCAN found in a larger supercell is added in each. Unless it's noted otherwise, the r²SCAN and rev-vdW-DF2 values are VASP's, shifted by our DFT code's difference from it on single points in r²SCAN. The HSE06 value comes from the same code and supercells as its levels, with no dispersion forces. The rev-vdW-DF2 value comes from single points in VASP on r²SCAN's structures and spins, at each charge within 0.5 eV of the lowest in r²SCAN. HSE06's and rev-vdW-DF2's formation energies haven't been checked against measurements.", "r²SCAN": {"program": "VASP, shifted towards our DFT code", "charge": -1, "energy_eV": 0.0}, "HSE06": {"program": "our DFT code", "charge": -1, "energy_eV": -0.2, "by_charge_with_fermi_level_at_valence_band_top_eV": {"+1": -0.7, "−1": 1.11}}, "rev-vdW-DF2": {"program": "VASP, shifted towards our DFT code", "charge": -1, "energy_eV": -0.22}, "agreement": {"on_the_sign": "too near zero to tell", "spread_eV": 0.22, "spread_as_percent_of_the_mean_size": 157}}, "explaining_quantities": {"about": "These are for the first supercell, and the charges that came out stable, except those whose energy is only an estimate. Each functional relaxes from the last one's structure, and stops once it's predicted to gain under 8 meV more (16 in r²SCAN, after its first step), so distances may be a few hundredths of an Å off its own minimum, or still the last one's. One k-point can split bonds that should be equal, by as much as 6% for a soft centre in a narrow gap, and so a splitting of that size doesn't show a real distortion. A guest's move off its site may be false too. Orbitals are Kohn–Sham ones at the supercell's one k-point, which misses the band edges, and count from that functional's own valence-band top with no correction for the cell's charge, so they aren't transition levels. The nearest atoms needn't all be bonded.", "host_band_edges_on_r²SCAN's_structure_with_the_mean_potentials_aligned": {"r²SCAN": {"valence_band_top_eV": 0.0, "conduction_band_bottom_eV": 1.66}, "HSE06": {"valence_band_top_eV": -0.75, "conduction_band_bottom_eV": 1.85}}, "host_static_permittivity_in_r²SCAN_principal_values": [10.5, 10.5, 10.5], "r²SCAN": {"moments_and_shares": "within VASP's atomic spheres", "nearest_atoms_of_the_replaced_atom_Å": {"O": [2.18, 2.18, 2.18, 2.18, 2.18, 2.18]}, "by_charge": {"+2": {"is_settled": false, "nearest_atoms_Å": {"O": [2.3, 2.31, 2.37, 2.43, 2.57, 2.64]}, "guest_off_its_site_Å": 0.89, "largest_move_of_a_host_atom_Å": 1.39, "the_cell's_moment_μB": 1, "moment_on_the_guest_μB": 0.0, "highest_filled_orbital": {"eV": 0.04, "percent_on_the_guest": 0}, "lowest_empty_orbital": {"eV": 0.7, "percent_on_the_guest": 0}}, "+1": {"nearest_atoms_Å": {"O": [2.39, 2.4, 2.41, 2.41, 2.44, 2.55]}, "guest_off_its_site_Å": 0.01, "the_cell's_moment_μB": 0, "highest_filled_orbital": {"eV": 0.1, "percent_on_the_guest": 0}, "lowest_empty_orbital": {"eV": 2.59, "percent_on_the_guest": 1}}, "0": {"nearest_atoms_Å": {"O": [2.39, 2.4, 2.41, 2.41, 2.42, 2.5]}, "guest_off_its_site_Å": 0.04, "largest_move_of_a_host_atom_Å": 0.36, "percent_of_the_trapped_carrier_on_the_guest": 2}, "-1": {"nearest_atoms_Å": {"O": [2.42, 2.42, 2.42, 2.42, 2.42, 2.42]}, "guest_off_its_site_Å": 0.0, "largest_move_of_a_host_atom_Å": 0.25, "the_cell's_moment_μB": 0, "highest_filled_orbital": {"eV": 0.13, "percent_on_the_guest": 1}, "lowest_empty_orbital": {"eV": 2.77, "percent_on_the_guest": 1}}}}, "HSE06": {"moments_and_shares": "Hirshfeld's and Voronoi's, in our DFT code", "nearest_atoms_of_the_replaced_atom_Å": {"O": [2.18, 2.18, 2.18, 2.18, 2.18, 2.18]}, "by_charge": {"+2": {"is_settled": false, "nearest_atoms_Å": {"O": [2.29, 2.3, 2.37, 2.42, 2.56, 2.66]}, "guest_off_its_site_Å": 0.84, "largest_move_of_a_host_atom_Å": 1.42, "the_cell's_moment_μB": 1, "moment_on_the_guest_μB": 0.01, "highest_filled_orbital": {"eV": 0.04, "percent_on_the_guest": 0}, "lowest_empty_orbital": {"eV": 2.45, "percent_on_the_guest": 0}}, "+1": {"nearest_atoms_Å": {"O": [2.39, 2.4, 2.41, 2.41, 2.44, 2.55]}, "guest_off_its_site_Å": 0.02, "largest_move_of_a_host_atom_Å": 0.91, "the_cell's_moment_μB": 0, "highest_filled_orbital": {"eV": 0.1, "percent_on_the_guest": 0}, "lowest_empty_orbital": {"eV": 3.6, "percent_on_the_guest": 1}}, "-1": {"nearest_atoms_Å": {"O": [2.41, 2.41, 2.41, 2.41, 2.41, 2.41]}, "guest_off_its_site_Å": 0.0, "largest_move_of_a_host_atom_Å": 0.24, "the_cell's_moment_μB": 0, "highest_filled_orbital": {"eV": 0.12, "percent_on_the_guest": 0}, "lowest_empty_orbital": {"eV": 3.72, "percent_on_the_guest": 0}}}}, "DD-RSH-CAM": {"moments_and_shares": "Hirshfeld's and Voronoi's, in our DFT code", "nearest_atoms_of_the_replaced_atom_Å": {"O": [2.18, 2.18, 2.18, 2.18, 2.18, 2.18]}, "by_charge": {"+3": {"is_settled": false, "nearest_atoms_Å": {"O": [2.3, 2.31, 2.41, 2.43, 2.5, 2.53]}, "guest_off_its_site_Å": 0.69, "largest_move_of_a_host_atom_Å": 1.98, "the_cell's_moment_μB": 0, "highest_filled_orbital": {"eV": 0.05, "percent_on_the_guest": 0}, "lowest_empty_orbital": {"eV": 4.45, "percent_on_the_guest": 1}}, "+2": {"is_settled": false, "nearest_atoms_Å": {"O": [2.29, 2.3, 2.37, 2.4, 2.55, 2.66]}, "guest_off_its_site_Å": 0.79, "largest_move_of_a_host_atom_Å": 1.48, "the_cell's_moment_μB": 1, "moment_on_the_guest_μB": 0.0, "highest_filled_orbital": {"eV": 0.04, "percent_on_the_guest": 0}, "lowest_empty_orbital": {"eV": 4.29, "percent_on_the_guest": 1}}, "+1": {"nearest_atoms_Å": {"O": [2.39, 2.41, 2.42, 2.42, 2.45, 2.57]}, "guest_off_its_site_Å": 0.02, "largest_move_of_a_host_atom_Å": 0.93, "the_cell's_moment_μB": 0, "highest_filled_orbital": {"eV": 0.1, "percent_on_the_guest": 0}, "lowest_empty_orbital": {"eV": 4.72, "percent_on_the_guest": 1}}, "-1": {"nearest_atoms_Å": {"O": [2.42, 2.42, 2.42, 2.42, 2.42, 2.42]}, "guest_off_its_site_Å": 0.0, "largest_move_of_a_host_atom_Å": 0.25, "the_cell's_moment_μB": 0, "highest_filled_orbital": {"eV": 0.12, "percent_on_the_guest": 0}, "lowest_empty_orbital": {"eV": 4.82, "percent_on_the_guest": 0}}}}}, "structure": {"host": {"relaxed_in": "r²SCAN", "relaxed_by": "our DFT code", "cell": {"a": 10.157}, "sites": [["In", "8a", 0, 0, 0], ["In", "24d", 0.2839, 0, 0.25], ["O", "48e", 0.0954, 0.1401, 0.6322]], "starting_structure": "a measured one from the Crystallography Open Database"}, "defect_in_r²SCAN": {"supercell_vectors_Å": [[0.0, 0.0, -10.157], [0.0, 10.157, 0.0], [10.157, 0.0, 0.0]], "the_16_nearest_atoms_from_the_guest_by_charge_Å": {"+2, not settled": [["O", -1.74, 1.18, 0.93], ["O", 1.08, -1.76, 1.02], ["O", 1.14, 1.05, -1.79], ["O", -0.64, -1.1, -2.07], ["O", -1.48, -0.04, -2.11], ["O", -1.89, -1.79, 0.46], ["O", 0.81, 0.46, 2.95], ["O", 0.49, 3.03, 0.74], ["O", 3.06, 0.81, 0.39], ["In", -0.56, 2.14, 2.4], ["In", 2.48, -0.55, 2.05], ["In", 2.16, 2.49, -0.61], ["In", -2.74, -0.47, 1.97], ["In", -0.51, -3.06, 1.63], ["In", -3.12, 1.79, -0.48], ["In", -0.28, 2.2, -2.9]], "+1": [["O", -1.56, -1.41, 1.13], ["O", -1.4, 1.16, -1.57], ["O", 1.42, -1.19, 1.55], ["O", 1.17, -1.53, -1.45], ["O", -1.18, 1.58, 1.43], ["O", 2.22, 1.1, -0.58], ["In", -2.23, 0.04, 2.57], ["In", -0.04, -2.57, 2.23], ["In", -2.59, 2.24, -0.04], ["In", 2.58, -2.26, 0.02], ["O", 3.26, 1.08, 0.58], ["In", -0.13, 2.64, -2.32], ["In", 2.35, -0.16, -2.62], ["In", -2.53, -2.89, 0.02], ["In", 2.82, -0.13, 2.6], ["In", 0.04, -2.55, -2.9]], "0": [["O", -1.17, 1.55, 1.4], ["O", 1.54, 1.4, -1.19], ["O", -1.59, -1.43, 1.11], ["O", 1.42, -1.19, 1.54], ["O", -1.45, 1.12, -1.58], ["O", 1.22, -1.67, -1.41], ["In", -2.26, 0.03, 2.54], ["In", -0.07, -2.59, 2.22], ["In", -2.6, 2.22, -0.06], ["In", 0.0, 2.56, -2.26], ["In", 2.22, 0.04, -2.64], ["In", 2.61, -2.33, 0.13], ["In", -0.06, 2.54, 2.86], ["In", 2.86, -0.04, 2.54], ["In", 2.53, 2.88, -0.06], ["In", -2.59, -2.89, 0.02]], "-1": [["O", -1.15, 1.57, 1.44], ["O", 1.14, -1.57, -1.44], ["O", 1.44, -1.15, 1.57], ["O", -1.57, -1.44, 1.14], ["O", -1.44, 1.14, -1.57], ["O", 1.57, 1.44, -1.15], ["In", -2.23, 0.03, 2.57], ["In", 2.57, -2.23, 0.03], ["In", -0.04, -2.57, 2.23], ["In", 2.23, -0.04, -2.57], ["In", -2.57, 2.23, -0.03], ["In", 0.03, 2.57, -2.23], ["In", 2.89, -0.03, 2.55], ["In", 2.55, 2.89, -0.03], ["In", -0.03, 2.56, 2.89], ["In", -2.9, 0.03, -2.56]]}}}, "notes": {"on all the methods": ["Charges from +3 to −1 were calculated, in a supercell of 80 atoms whose images lie 10.2 Å apart. There, at one mean-value k-point, away from Γ, VASP relaxed 111 defect structures with PBEsol, and then, with r²SCAN, the best at each charge that the defect held. A relaxation stops, often at its first step in the second functional, once it is predicted to gain under 4 meV more in the first or 8 meV in the second (16 after its first step), and that gain is counted. One that runs out of steps may have up to 50 meV left. The size correction (after Kumagai and Oba) uses a static permittivity of 10.5. Of the structures in PBEsol, 40 began from random distortions on the reported site, at charges of +3, +2, +1 and −1, and 16 of these came to no usable end. Where PBEsol left other forms near the best there, the lowest few were relaxed in r²SCAN too. Next, one in PBEsol began from the best structure of a nearby charge. Last, at +1, nine in PBEsol began with two of the host's O atoms joined, which led to a lower state at a charge of +1. That stage, with its finds carried to nearby charges, lowered the first supercell's own state by 0.76 eV at +1. Each of two sites of In had its own search through the charges. The numbers here are for the site In1, on which the defect costs least in r²SCAN, to within 0.05 eV, at a charge of 0.", "The levels on the other site are only for information, and are from r²SCAN's energies in the first supercell, counted from HSE06's valence-band top. On In2 it costs 0.10 eV more in mid-gap, and has (+3/+1) at 0.23 eV; (+1/0) unsettled at 0.57 eV; (0/−1) at 1.03 eV.", "Only the nearest neighbours are listed, so longer bonds may be left out.", "An element's sites are numbered in the order in which the structure lists them.", "Every value leaves out spin–orbit coupling, which in r²SCAN hardly changes the host's gap.", "The host was relaxed with its symmetry kept. On a coarser k-mesh that both codes took, VASP's gap with the supercell's PAW files differs from our DFT code's in HSE06 by +0.003 eV (+0.1%), and in DD-RSH-CAM by −0.003 eV (−0.1%).", "DD-RSH-CAM's share of exact exchange comes from the electronic permittivity in r²SCAN, and wasn't made self-consistent. Fitted to the screening in the random-phase approximation on r²SCAN's bands, its inverse range is 1.40 Å⁻¹.", "The search can still miss a lower structure. In 91 settled defects of a random sample, twelve further random starting structures at each charge that they held lowered the least energy at some Fermi level by over 0.1 eV in 11, in r²SCAN's first supercell. The median of those falls was 0.4 eV (17% of the gap), and the largest 1.9 eV. Counting unstable charges too, 27 of 424 states fell by over 0.1 eV. This record's values include no such further random structures.", "To scale any error here, 0.1 eV is 3.8% of this crystal's gap in HSE06. The tests and other runs of ours that the methods' notes cite mostly used earlier builds of the programs."], "on r²SCAN": ["Aligned by the mean electrostatic potential, HSE06's valence-band top lies 0.75 eV below r²SCAN's, and its conduction-band bottom 0.19 eV above r²SCAN's, whose gap is 1.66 eV with the supercell's settings. Unless it is said below, a deep level stays put while those edges move, so its depth changes by that edge's shift.", "With r²SCAN, VASP also relaxed the states that are stable or nearly so in a larger supercell, of 160 atoms whose images lie 14.4 Å apart, and corrected them likewise. That changed their energies by −0.02 eV at +2, +0.20 eV at +1, +0.07 eV at 0 with the hole trapped and −0.02 eV at −1. The results include those changes, while the structures and the relaxation that follows a capture are the first cell's. Any other charge takes the change of the nearest one that was repeated without a trapped carrier. Counting from the valence-band top, the first cell alone gave (+1/0) unsettled at 0.80 eV; (0/−1) at 1.01 eV. Not all of that is settled. A still larger cell might move (+2/+1) by up to as much again, either way.", "The level (+1/0) isn't settled, since if the localised hole comes out too deep, it comes out too near the valence band. The crossing (+1/−1) doesn't depend on that, and lies 0.79 eV above the valence-band top. At the level (0/−1) the hole is localised on a pair of O that were 2.71 Å apart. Its energy is taken from the orbital that it empties, in the distorted cell with that orbital filled, since r²SCAN would spread it out, and moves with the valence-band top from r²SCAN to HSE06.", "At a charge of −1, it has 6 O at 2.42 Å, where In had 6 O at 2.18 Å. At a charge of +1, it has 6 O at 2.39 to 2.55 Å, where In had 6 O at 2.18 Å, and one O atom has moved 0.9 Å off its site, and two O have formed a bond of 1.55 Å. At a charge of +2, with one unpaired electron and 86% of the atoms' spin on two O, it has 6 O at 2.30 to 2.64 Å, where In had 6 O at 2.18 Å, and lies 0.9 Å off the site, and one O atom has moved 1.4 Å off its site, and two O have formed a bond of 1.35 Å. At a charge of 0 the defect has the localised hole. It is shared by two O, which close from 2.71 to 2.52 Å and hold 54% and 22% of its orbital.", "At a charge of 0 the defect can capture an electron from the conduction-band bottom, which frees 1.69 eV. The atoms then move, by 2.6 amu^½ Å in mass-weighted distance, and give 0.88 eV to phonons, so the emission peaks at 0.81 eV. Of that relaxation, 0.26 eV is the correction for the cell's size, mostly for the ions' polarisation beyond it. The motion and its forces are only those within the cell. By the forces that set off that motion, the phonons' mean energy is 49 meV, and so the Huang–Rhys factor is 18. That makes the band 0.49 eV wide at half its height in the cold, and 0.57 eV at 300 K. The two states' parabolas cross 0.19 eV up, which is the classical barrier to capture without light. Any error in HSE06's gap passes into these energies. Stiff modes rule the phonons' mean energy, so the Huang–Rhys factor is a lower bound. In our tests of an earlier version of this method in GaN, emission peaks were 0.15 to 0.9 eV too low, or 4 to 26% of its gap.", "At a charge of +2 the last hole lies on the host, is repelled by the defect, and is bound by less than the valence-band top moves from r²SCAN to HSE06, so that charge isn't counted. By this method a hole also traps itself in the perfect crystal, by 0.34 eV, so no more than the rest of its depth binds it to the defect. Whether a charge more positive than +1 is stable isn't known, since that turns on an energy that this method can't give.", "These numbers aren't settled, and are only for information. With the Fermi level at the valence-band top, the formation energy came out at 1.87 eV at a charge of +2. Counted from the valence-band top, the runs put the level (+2/+1) at 0.16 eV and the level (+1/0) at 0.67 eV.", "O₂ is taken as no richer than at 1000 K and 1 bar, and all else is at 0 K.", "The charge 0 is stable by only 0.12 eV, which is within this method's error, so it may not be stable at all. HSE06 often makes so wide a gap too narrow, by a few tenths of an eV or, in the widest, by over 2 eV, so levels may lie further from one edge or both than is given, and one just inside the true gap may be missed. The edges' error also passes into the formation energies of charged states, and of those with a shallow or localised carrier.", "The chemical potentials rest on energies at 0 K in r²SCAN, by our DFT code, of the elements, the host and any competing phases, each relaxed within its symmetry and searched for lower magnetic states in small cells. Those phases were picked from lists of known and predicted crystals by earlier calculations and learned potentials' estimates, so one may have been missed. Unmeasured cells that seem to be only the host with a little of the guest weren't counted.", "Between the charges +2 and +1 this Sr's Bader charge changes by only 0.02 e, so the carriers that make that difference probably lie mostly on the host's atoms.", "Between the charges +1 and −1 this Sr's Bader charge changes by only 0.02 e, so the carriers that make that difference probably lie mostly on the host's atoms.", "This Sr has no valence electron left to give once the defect's charge is −1, so at +1 the further holes are on the host's atoms."], "on HSE06": ["Our DFT code then relaxed the perfect cell and eight of the defect's structures in HSE06, on the same lattice. The perfect cell's atoms hardly moved. The valence-band top and the gap of 2.61 eV are HSE06's by our DFT code for the crystal's own cell, whose atoms were relaxed likewise, but on a k-mesh and with its symmetry kept. That hardly changed the gap.", "A charge of +2 isn't counted, since in r²SCAN the last carrier at +2 lies on the host, and is repelled by the defect.", "At each structure's end our DFT code searched for a lower electronic state, with the net spin free. The atoms were held in that search, so it can miss a state that is lower only once they have moved. For the states that count it found none more than 0.03 eV lower.", "At a charge of +3 the defect was also relaxed from the structure and spin that it has in DD-RSH-CAM, which gave the state that counts, whose gain on relaxing is from there. At a charge of 0 the defect was also relaxed from the structure and spin that it has in DD-RSH-CAM, which gave no clearly lower state that it holds tightly.", "With r²SCAN, VASP also relaxed the states that are stable or nearly so in a larger supercell, of 160 atoms whose images lie 14.4 Å apart, and corrected them likewise. That changed their energies by −0.02 eV at +2, +0.20 eV at +1, +0.07 eV at 0 and −0.02 eV at −1. HSE06 wasn't run in that cell, and its energies at those charges are given the same changes. A still larger cell might move a level by up to as much again, either way. Any other charge takes the change of the nearest one that was repeated without a trapped carrier. Where its own hole is spread and not trapped, that state takes the change of the one without it.", "As the Fermi level rises through the gap, the defect's charge seems to go from +2 to +1, then −1. (+2/+1) isn't settled, and came out 0.22 eV above the valence-band top and 2.39 eV below the conduction-band bottom. (+1/−1) lies 0.90 eV above the valence-band top and 1.70 eV below the conduction-band bottom. It takes more than one electron at once (negative U), and there the charge 0 lies 0.27 eV higher.", "Counting from the valence-band top, the study from r²SCAN's energies, in the same gap, has (+2/+1) at 0.16 eV; (+1/0) unsettled at 0.67 eV; (0/−1) at 0.92 eV. That study's energy at a charge of 0 isn't plain r²SCAN's, whose self-interaction tends to spread a carrier. The trapped hole's energy is taken from its orbital, as calculated in the same structure without that carrier. Not all of that study's levels are settled.", "At a charge of −1, it has 6 O at 2.41 Å, where In had 6 O at 2.18 Å. At a charge of +1, it has 6 O at 2.39 to 2.55 Å, where In had 6 O at 2.18 Å, and one O atom has moved 0.9 Å off its site, and two O have formed a bond of 1.50 Å. At a charge of +2, with one unpaired electron and 92% of the atoms' spin on two O, it has 6 O at 2.29 to 2.66 Å, where In had 6 O at 2.18 Å, and lies 0.8 Å off the site, and one O atom has moved 1.4 Å off its site, and two O have formed a bond of 1.31 Å.", "At a charge of +3 it can rearrange, but the best such structure that was found misses being stable by 0.38 eV where it comes nearest: it has 6 O at 2.31 to 2.58 Å, where In had 6 O at 2.18 Å, and lies 0.8 Å off the site, and one O atom has moved 1.9 Å off its site, and two O have formed a bond of 1.40 Å.", "The defect's own relaxation in HSE06 gained 0.06 eV at +3, 0.09 eV at +2, 0.06 eV at +1, 0.01 eV at 0 and 0.01 eV at −1. With self-interaction taken out, the study in r²SCAN traps a hole 0.92 eV from the valence-band top, at a charge of 0. Methods can differ by half an eV or more on such a carrier, even on one structure.", "The following capture's numbers are only for information, and aren't settled, since one of its two states isn't counted as stable. At a charge of 0 the defect can capture an electron from the conduction-band bottom, which frees 1.98 eV. Of that relaxation, 0.25 eV is the correction for the cell's size, mostly for the ions' polarisation beyond it. The motion and its forces are only those within the cell. By the forces that set off that motion, the phonons' mean energy is 48 meV, and so the Huang–Rhys factor is 22. That makes the band 0.53 eV wide at half its height in the cold, and 0.62 eV at 300 K. The two states' parabolas cross 0.20 eV up, which is the classical barrier to capture without light. Any error in HSE06's gap passes into these energies. This capture is at the level (0/−1), 0.63 eV above the valence-band top and 1.98 eV below the conduction-band bottom. That isn't among the levels above, since the state at a charge of 0 misses being stable by 0.27 eV where it comes nearest. In that state, with one unpaired electron and 84% of the atoms' spin on two O, it has 6 O at 2.38 to 2.52 Å, where In had 6 O at 2.18 Å.", "That near the valence-band top, and at so high a charge, (+2/+1) may not lie in the gap at all, given the error of the correction for the cell's size.", "HSE06 often makes so wide a gap too narrow, by a few tenths of an eV or, in the widest, by over 2 eV, so levels may lie further from one edge or both than is given, and one just inside the true gap may be missed.", "The search can miss holes that are trapped on separate anions, and the hybrid was given a further start for them only where its notes say so, on one choice of atoms. So a state with several holes may lie lower than any here, by some tenths of an eV or more, which would move or add levels on the valence band's side.", "This Sr has no valence electron left to give once the defect's charge is −1, so at +1 the further holes are on the host's atoms."], "on DD-RSH-CAM": ["Our DFT code then relaxed the perfect cell and seven of the defect's structures in DD-RSH-CAM, on the same lattice. The perfect cell's atoms moved by up to 0.01 Å, which gained 0.03 eV, and the defect's structures were given the same moves beforehand. The valence-band top and the gap of 3.68 eV are DD-RSH-CAM's by our DFT code for the crystal's own cell, whose atoms were relaxed likewise, but on a k-mesh and with its symmetry kept. That hardly changed the gap. DD-RSH-CAM's share of exact exchange falls from 100% at short range to 23% at long range, which is the inverse of the crystal's electronic permittivity, and is half way between at 0.3 Å.", "A charge of +3 or +2 isn't counted, since in r²SCAN the last carrier at +2 lies on the host, and is repelled by the defect.", "At each structure's end our DFT code searched for a lower electronic state, with the net spin free. The atoms were held in that search, so it can miss a state that is lower only once they have moved. For the states that count it found none more than 0.03 eV lower.", "At a charge of 0 the defect was also relaxed from the structure and spin that it has in HSE06, which gave no clearly lower state that it holds tightly.", "With r²SCAN, VASP also relaxed the states that are stable or nearly so in a larger supercell, of 160 atoms whose images lie 14.4 Å apart, and corrected them likewise. That changed their energies by −0.02 eV at +2, +0.20 eV at +1, +0.07 eV at 0 and −0.02 eV at −1. DD-RSH-CAM wasn't run in that cell, and its energies at those charges are given the same changes. A still larger cell might move a level by up to as much again, either way. Any other charge takes the change of the nearest one that was repeated without a trapped carrier. Where its own hole is spread and not trapped, that state takes the change of the one without it.", "As the Fermi level rises through the gap, the defect's charge seems to go from +3 to +2, then +1, then −1. (+3/+2) isn't settled, and came out 0.31 eV above the valence-band top and 3.37 eV below the conduction-band bottom. (+2/+1) isn't settled, and came out 1.13 eV above the valence-band top and 2.55 eV below the conduction-band bottom. (+1/−1) lies 1.77 eV above the valence-band top and 1.91 eV below the conduction-band bottom. It takes more than one electron at once, but there the charge 0 lies 0.10 eV higher, so near that a negative U isn't shown.", "Counting from the valence-band top, the study from r²SCAN's energies, in HSE06's gap of 2.6 eV, has (+2/+1) at 0.16 eV; (+1/0) unsettled at 0.67 eV; (0/−1) at 0.92 eV. That puts (+2/+1) 2.44 eV and (0/−1) 1.69 eV below HSE06's conduction-band bottom. That study's energy at a charge of 0 isn't plain r²SCAN's, whose self-interaction tends to spread a carrier. The trapped hole's energy is taken from its orbital, as calculated in the same structure without that carrier. Not all of that study's levels are settled.", "At a charge of −1, it has 6 O at 2.42 Å, where In had 6 O at 2.18 Å. At a charge of +1, it has 6 O at 2.39 to 2.57 Å, where In had 6 O at 2.18 Å, and one O atom has moved 0.9 Å off its site, and two O have formed a bond of 1.48 Å. At a charge of +2, with one unpaired electron and 95% of the atoms' spin on two O, it has 6 O at 2.29 to 2.66 Å, where In had 6 O at 2.18 Å, and lies 0.8 Å off the site, and one O atom has moved 1.5 Å off its site, and two O have formed a bond of 1.29 Å. At a charge of +3, it has 6 O at 2.30 to 2.53 Å, where In had 6 O at 2.18 Å, and lies 0.7 Å off the site, and one O atom has moved 2.0 Å off its site, and two O have formed a bond of 1.38 Å.", "The defect's own relaxation in DD-RSH-CAM gained 2.42 eV at +3, 0.22 eV at +2, 0.13 eV at +1, 0.13 eV at 0 and 0.01 eV at −1. With self-interaction taken out, the study in r²SCAN traps a hole 0.92 eV from the valence-band top, at a charge of 0. Methods can differ by half an eV or more on such a carrier, even on one structure.", "The following capture's numbers are only for information, and aren't settled, since one of its two states isn't counted as stable. At a charge of 0 the defect can capture an electron from the conduction-band bottom, which frees 2.01 eV. The atoms then move, by 3.6 amu^½ Å in mass-weighted distance, and give 1.42 eV to phonons, so the emission peaks at 0.59 eV. Of that relaxation, 0.27 eV is the correction for the cell's size, mostly for the ions' polarisation beyond it. The motion and its forces are only those within the cell. By the forces that set off that motion, the phonons' mean energy is 42 meV, and so the Huang–Rhys factor is 34. That makes the band 0.58 eV wide at half its height in the cold, and 0.70 eV at 300 K. The two states' parabolas cross 0.06 eV up, which is the classical barrier to capture without light. Any error in DD-RSH-CAM's gap passes into these energies. This capture is at the level (0/−1), 1.67 eV above the valence-band top and 2.01 eV below the conduction-band bottom. That isn't among the levels above, since the state at a charge of 0 misses being stable by 0.10 eV where it comes nearest. In that state, with one unpaired electron and 83% of the atoms' spin on one O, it has 6 O at 2.37 to 2.54 Å, where In had 6 O at 2.18 Å.", "In our tests on oxides of Zn, Cd or main-group metals, DD-RSH-CAM's gap was usually wider than the measured one, in nine of them by 0.7 eV on average. So this gap may be too wide, and levels may lie nearer one edge or both than is given.", "The search can miss holes that are trapped on separate anions, and the hybrid was given a further start for them only where its notes say so, on one choice of atoms. So a state with several holes may lie lower than any here, by some tenths of an eV or more, which would move or add levels on the valence band's side.", "This Sr has no valence electron left to give once the defect's charge is −1, so at +1 and +3 the further holes are on the host's atoms."]}, "run_times": ["HSE06 single point, with a search for lower states, in our DFT code, 2 runs (80 atoms): 13 to 14 s each on one H100.", "HSE06 relaxation, with a search for lower states, in our DFT code, 6 runs (80 atoms): 13 to 72 s each on one H200.", "HSE06 band edges of the host in our DFT code (40 atoms): 54 s on 16 vCPUs (AMD EPYC).", "HSE06 relaxation of the host's own cell in our DFT code (40 atoms): 105 s on 8 vCPUs (AMD EPYC).", "HSE06 band edges of the host in our DFT code (40 atoms): 225 s on 8 vCPUs (Intel Xeon).", "HSE06 relaxation, with a search for lower states, in our DFT code, 2 runs (80 atoms): 21 to 31 s each on one H100.", "HSE06 relaxation, with a search for lower states, in our DFT code (80 atoms): 567 s on 8 vCPUs (AMD EPYC).", "DD-RSH-CAM single point, with a search for lower states, in our DFT code (80 atoms): 454 s on 8 vCPUs (AMD EPYC).", "DD-RSH-CAM relaxation, with a search for lower states, in our DFT code, 2 runs (80 atoms): 398 to 659 s each on 8 vCPUs (AMD EPYC).", "DD-RSH-CAM band edges of the host in our DFT code (40 atoms): 102 s on 16 vCPUs (AMD EPYC).", "DD-RSH-CAM relaxation of the host's own cell in our DFT code (40 atoms): 226 s on 8 vCPUs (Intel Xeon).", "DD-RSH-CAM band edges of the host in our DFT code (40 atoms): 318 s on 8 vCPUs (AMD EPYC).", "DD-RSH-CAM relaxation, with a search for lower states, in our DFT code, 2 runs (80 atoms): 56 to 59 s each on one H100.", "DD-RSH-CAM relaxation, with a search for lower states, in our DFT code, 4 runs (80 atoms): 28 to 67 s each on one H200.", "DD-RSH-CAM single point, with a search for lower states, in our DFT code (80 atoms): 13 s on one H100.", "HSE06 single point of a reference in our DFT code, 2 runs (1 atoms): 17 to 26 s each on 8 vCPUs (AMD EPYC).", "r²SCAN single point, with a search for lower states, in our DFT code, 5 runs (80 atoms): 42 to 122 s each on 8 vCPUs (AMD EPYC).", "r²SCAN single point of a reference in our DFT code, 2 runs (1 atoms): 3 to 4 s each on 8 vCPUs (AMD EPYC).", "G₀W₀ of the host in our DFT code (40 atoms): 22 s on 16 vCPUs (AMD EPYC).", "G₀W₀ of a doped supercell in our DFT code (80 atoms): 212 s on 16 vCPUs (AMD EPYC)."]}